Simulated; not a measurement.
{"material": "amorphous Hf₄₄Ta₂₉Al₂₂Sc₅ oxide", "nominal_atomic_percent": {"Al": 7.31, "Hf": 14.62, "O": 66.78, "Sc": 1.66, "Ta": 9.63}, "how_its_cells_were_made": "The learned potential PET-MAD-S 1.6 cooled 6 melts of about 99 atoms (starting temperature 4100 to 4500 K) at 91 to 99 K/ps, with its pressure corrected to DFT's, to 45% of their starting temperature, and then to 300 K in a few ps. VASP, in r²SCAN+rVV10 without spin, then relaxed each glass's atoms and volume at 0 K. Springs kept the hot anions from pairing. So fast a quench leaves more disorder than a real glass has, and the composition may really crystallise or unmix.", "cell": "Number 2 of 6. One cell's values scatter about the glass's.", "atoms_in_the_cell": {"Al": 7, "Hf": 15, "O": 67, "Sc": 1, "Ta": 10}, "structure": {"method": "A learned potential's quench, last relaxed in r²SCAN+rVV10 by our DFT code.", "cubic_cell_side_angstrom": 10.568, "positions_angstrom": {"Al": [[0.61, 0.49, 8.78], [7.78, 0.67, 3.67], [2.98, 4.43, 9.32], [9.2, 4.31, 6.71], [5.06, 7.19, 9.69], [9.26, 5.9, 4.3], [1.34, 6.09, 2.99]], "Hf": [[8.14, 8.51, 4.29], [4.45, 5.06, 1.28], [5.51, 0.27, 6.17], [9.35, 0.19, 1.14], [9.82, 0.96, 6.07], [10.26, 8.37, 6.93], [0.87, 2.73, 0.43], [4.94, 3.41, 7.09], [7.39, 9.38, 8.53], [10.08, 2.96, 3.5], [5.45, 7.14, 6.5], [10.54, 5.34, 9.54], [6.03, 10.24, 0.75], [8.15, 1.87, 8.68], [6.31, 4.29, 4.33]], "O": [[0.93, 9.29, 8.57], [4.56, 5.35, 9.8], [1.2, 3.7, 9.18], [6.65, 3.42, 8.15], [6.18, 6.6, 8.34], [4.83, 3.53, 2.87], [1.32, 2.83, 2.51], [5.5, 5.94, 3.1], [9.41, 0.19, 7.99], [10.13, 1.39, 9.99], [4.07, 2.91, 8.91], [4.68, 7.08, 0.95], [9.63, 7.29, 5.3], [0.71, 10.56, 1.49], [3.88, 1.59, 6.71], [3.33, 1.72, 4.31], [8.72, 8.08, 8.09], [2.67, 4.24, 4.93], [6.95, 7.27, 5.24], [2.28, 10.13, 3.87], [6.36, 4.51, 0.81], [2.33, 8.76, 0.44], [10.54, 4.95, 3.53], [7.73, 3.65, 2.95], [3.66, 9.88, 5.98], [0.97, 6.79, 7.57], [8.8, 8.88, 0.68], [6.81, 0.75, 7.63], [2.93, 7.99, 2.92], [5.95, 9.06, 7.12], [9.49, 2.19, 1.77], [3.17, 4.68, 7.48], [4.7, 8.2, 4.61], [5.64, 1.95, 0.6], [2.74, 5.19, 2.49], [1.6, 6.72, 4.67], [6.27, 8.6, 10.05], [6.68, 10.33, 4.65], [8.71, 1.82, 4.56], [3.7, 7.9, 8.82], [4.5, 9.64, 1.91], [5.9, 2.62, 5.4], [9.0, 10.07, 3.1], [8.56, 6.86, 2.97], [8.18, 3.18, 10.23], [2.06, 5.94, 9.8], [0.67, 1.7, 4.78], [0.0, 4.47, 0.74], [0.07, 7.28, 10.16], [7.7, 0.31, 10.09], [0.3, 4.62, 6.25], [3.06, 3.52, 0.51], [2.03, 1.16, 9.73], [5.42, 5.1, 5.98], [3.34, 7.07, 6.28], [4.68, 0.06, 9.84], [3.13, 1.12, 1.54], [6.7, 8.67, 2.5], [1.26, 9.35, 5.86], [0.44, 7.27, 2.13], [9.06, 9.69, 5.73], [8.3, 4.71, 5.22], [7.26, 0.96, 2.03], [9.14, 2.59, 7.07], [8.51, 5.96, 0.07], [8.96, 5.04, 8.25], [1.12, 1.1, 7.14]], "Sc": [[7.15, 5.04, 9.35]], "Ta": [[3.79, 1.63, 10.27], [5.07, 7.81, 2.75], [2.99, 3.28, 3.36], [2.47, 9.95, 1.96], [9.39, 7.21, 1.15], [1.94, 7.86, 9.44], [1.94, 5.54, 6.3], [2.73, 8.37, 4.85], [2.37, 0.74, 5.69], [7.23, 2.9, 1.25]]}}, "density": {"method": "The volume that VASP's r²SCAN+rVV10 gave after the learned potential's quench.", "known_error": "It was 4% from the measured density (root mean square) in 45 oxide glasses and dense films.", "g_per_cm3": 8.15}, "thermal_conductivity": {"method": "Calculated by the harmonic theory of Allen and Feldman, in r²SCAN+rVV10 without spin, by our plane-wave PAW DFT code. That relaxed the cell's atoms again at its volume, to 0.003 eV/Å, and found its force constants by perturbation theory, at 500 eV and Γ. They were interpolated to 4×4×4 wavevectors, with the long-ranged forces of the Born charges. A mode's diffusivity sums its couplings to the others by the heat flux, and we gave that sum's delta function a Gaussian's standard deviation of 1.2 meV, which is four spacings of the lower half of the modes. The modes have Bose–Einstein statistics, and the structure is frozen at every temperature. Anharmonicity, the long free paths of sound waves, any electrons' heat and a film's interfaces are left out.", "known_error": "It usually reads low, and it failed its check on films. For about 55 bulk oxide glasses at room temperature, it gave a median 0.8 of the measured value, and 0.65 to 1.1 for eight in ten. About a quarter of those were measured as diffusivities, which we multiplied by our own heat capacities. For 19 oxide and nitride films the median was 0.8 too, but that range was 0.5 to 1.6, and it predicted the changes between one laboratory's films no better than assuming none. In–Zn and In–Ga–Zn oxides read 0.45 to 0.75, and no oxide of Hf or Zr could be checked. Other temperatures are nearly unchecked, and the cold values can be much lower still, as Si₃N₄'s was at 100 K.", "at_300_k_w_per_m_k": 0.813, "along_x_y_and_z_at_300_k_w_per_m_k": [0.837, 0.762, 0.839], "by_temperature_w_per_m_k": {"100 K": 0.369, "150 K": 0.528, "200 K": 0.652, "250 K": 0.744, "300 K": 0.813, "400 K": 0.902, "500 K": 0.953, "600 K": 0.984}}, "dielectric_response": {"method": "Perturbation theory in r²SCAN+rVV10 by our DFT code, on a shifted 2×2×2 mesh, with the ions' part from the harmonic modes at Γ. One soft mode can dominate that part in a cell.", "known_error": "These weren't themselves checked against measurements. In 356 oxide cells both constants were a median 2% above those of a method in VASP, whose static constant erred by about 25% against measured oxides. That one was 1.6 to 1.8 times too high for five of nine films with much La or Zr, and only 0.4 to 0.6 of the four highest measured constants, those of Nb₂O₅, SrTa₂O₆, LaLuO₃ and a bismuth borate.", "electronic_dielectric_constant": 4.3, "static_dielectric_constant": 18.8, "mean_born_charges_e": {"Al": 3.16, "Hf": 5.04, "O": -2.41, "Sc": 4.22, "Ta": 5.94}}, "run_times": ["r²SCAN+rVV10 relaxation, perturbation theory with a field and Allen–Feldman sums in our DFT code (100 atoms): 685 s on 16 vCPUs (AMD EPYC)."]}